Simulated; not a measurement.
{"material": "amorphous Ge₃₀P₁₀Se₄₂Te₁₈", "nominal_atomic_percent": {"Ge": 30.0, "P": 10.0, "Se": 42.0, "Te": 18.0}, "how_its_cells_were_made": "A learned potential (a NEP) cooled 6 melts of about 100 atoms (starting temperature 1200 K) at 0.7 K/ps, under 0.3 GPa, and another, PET-MAD, annealed them. VASP, in r²SCAN+rVV10 without spin, then relaxed each glass's atoms and volume at 0 K. The melts were cooled under a load, which was chosen to bring six trial glasses near their measured densities. So fast a quench leaves more disorder than a real glass has, and the composition may really crystallise or unmix.", "cells": 6, "density": {"method": "The volume that VASP's r²SCAN+rVV10 gave after the learned potential's quench.", "known_error": "It was about 4% under the measured density in 32 chalcogenide glasses and films.", "g_per_cm3": 4.56}, "thermal_conductivity": {"method": "Calculated by the harmonic theory of Allen and Feldman, in r²SCAN+rVV10 without spin, by our plane-wave PAW DFT code. That relaxed each cell's atoms again at its volume, to 0.003 eV/Å, and found its force constants by perturbation theory, at 300 eV and Γ. They were interpolated to 4×4×4 wavevectors, with the long-ranged forces of the Born charges. Those forces are left out in cells 1 and 4, and the levels there are smeared by 0.05 eV. A mode's diffusivity sums its couplings to the others by the heat flux, and we gave that sum's delta function a Gaussian's standard deviation of 0.39 to 0.41 meV, which is four spacings of the lower half of the modes. The modes have Bose–Einstein statistics, and the structure is frozen at every temperature. Anharmonicity, the long free paths of sound waves, any electrons' heat and a film's interfaces are left out.", "known_error": "It usually reads low, and it failed its check on changes. For about 35 chalcogenide glasses and films at room temperature, it gave a median of about 0.75 of the measured value, and 0.6 to 1.15 for eight in ten. Most bulk selenides read about 0.7, as did Ge₂Sb₂Te₅, the best-measured film, while one laboratory's films and two Te-rich glasses mostly read high. It followed the changes among bulk Ge–Ga–Se glasses, but among like tellurides it did worse than assuming none. Other temperatures are unchecked, and many such glasses soften or crystallise below 600 K.", "numerical_tests": "In tests on about ten chalcogenide cells, another k-point moved the value at 300 K by up to 4%, and the recommended 500 eV by about 1% at most. Leaving out the Born charges' forces lowered it by 2 to 6%. VASP's force constants, with our own sum, gave 7% more in one cell. Twice the atoms moved GeSe₂'s by −1 ± 3%.", "at_300_k_w_per_m_k": 0.148, "its_standard_error_over_the_cells": 0.004, "by_cell_at_300_k_w_per_m_k": {"1": 0.142, "2": 0.142, "3": 0.139, "4": 0.153, "5": 0.163, "6": 0.15}, "thermal_diffusivity_at_300_k_mm2_per_s": 0.112, "by_temperature_w_per_m_k": {"100 K": 0.135, "150 K": 0.142, "200 K": 0.145, "250 K": 0.147, "300 K": 0.148, "400 K": 0.149, "500 K": 0.149, "600 K": 0.15}, "notes_on_the_results": {"cautions": ["Cell 4: Its response to a field was very uneven, or off by over 10% by the program's estimate, so it was run again without the field."]}}, "minimum_thermal_conductivity": {"method": "Cahill and Pohl's formula, for comparison, with the speeds of sound from Voigt's averages of VASP's r²SCAN+rVV10 elastic constants. For those a learned potential proposed how the ions follow a strain.", "known_error": "It reads high. For about 35 chalcogenides, the value at 300 K was a median 1.3 times the measured one, and 1.1 to 2.1 for eight in ten. Such cells' Young's moduli average about 14% under the measured ones, so the speeds are probably a little low.", "longitudinal_and_transverse_speeds_km_per_s": [2.55, 1.42], "at_300_k_w_per_m_k": 0.31, "at_high_temperature_w_per_m_k": 0.31}, "thermodynamics": {"method": "Our harmonic sums over the same r²SCAN+rVV10 modes of our DFT code, at constant volume.", "known_error": "They weren't checked against measurements. They leave out anharmonicity, expansion, the glass transition and the configurational entropy.", "heat_capacity_j_per_g_k": {"100 K": 0.209, "150 K": 0.25, "200 K": 0.271, "250 K": 0.283, "300 K": 0.29, "400 K": 0.297, "500 K": 0.301, "600 K": 0.303}, "vibrational_entropy_at_300_k_j_per_k_and_mole_of_atoms": 40.1, "zero_point_energy_mev_per_atom": 28.2}, "vibrations": {"method": "Our sums over the same harmonic r²SCAN+rVV10 modes and Allen–Feldman diffusivities of our DFT code, with the cells pooled. A participation ratio is 1 where all atoms share a mode's energy equally.", "known_error": "They weren't checked against measurements. In four cells of various glasses, VASP's wavenumbers agreed within about 5 cm⁻¹ (root mean square). So small a cell describes the lowest band poorly, and overstates a localised mode's participation ratio.", "columns": ["per cent of the modes", "their mean diffusivity in mm²/s", "per cent of the conductivity at 300 K", "their mean participation ratio at Γ", "per cent of the infrared intensity at Γ, by the Born charges of cells 2, 3, 5 and 6"], "by_wavenumber_per_cm": {"0 to 50": [14.7, 0.309, 43.1, 0.39, 2.8], "50 to 100": [27.5, 0.158, 41.0, 0.42, 9.4], "100 to 150": [14.6, 0.067, 9.1, 0.28, 10.1], "150 to 200": [11.1, 0.022, 2.2, 0.13, 15.7], "200 to 250": [11.7, 0.022, 2.2, 0.11, 27.2], "250 to 300": [11.6, 0.023, 2.2, 0.11, 24.2], "300 to 350": [4.8, 0.006, 0.2, 0.05, 6.5], "350 to 400": [2.8, 0.003, 0.1, 0.03, 3.1], "400 to 450": [1.0, 0.001, 0.0, 0.02, 1.0], "450 to 500": [0.1, 0.0, 0.0, 0.02, 0.1]}}, "dielectric_response": {"method": "Perturbation theory in r²SCAN+rVV10 by our DFT code, on one shifted k-point, with the ions' part from the harmonic modes at Γ. One soft mode can dominate that part in a cell, so these are medians over cells 2, 3, 5 and 6.", "known_error": "These weren't checked against measurements, and defect levels in a quenched cell's gap can inflate them. In 99 chalcogenide cells the electronic constant was a median 6% above that of a method in VASP, and the static one 9%. In cells 2, 3, 5 and 6, the program warned that the k-points may be too few for this response.", "electronic_dielectric_constant": 9.43, "static_dielectric_constant": 16.0, "mean_born_charges_e": {"Ge": 2.28, "P": 0.4, "Se": -1.47, "Te": -0.55}}, "run_times": ["r²SCAN+rVV10 relaxation, perturbation theory and Allen–Feldman sums in our DFT code, 2 runs (100 atoms): 856 to 868 s each on 16 vCPUs (AMD EPYC).", "r²SCAN+rVV10 relaxation, perturbation theory with a field and Allen–Feldman sums in our DFT code, 5 runs (100 atoms): 906 to 1,169 s each on 16 vCPUs (AMD EPYC)."]}